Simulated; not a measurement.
{"formula": "Mg3Pd2Zn", "space_group": "P4/mmm", "property": "electric field gradients and quadrupole couplings", "method": {"name": "r²SCAN", "program": "our DFT code", "known_error": "In our tests on 74 crystals, 83 quadrupole couplings of various elements lay typically 10% from the measured ones, and within 25% four times in five, though small ones can be far off."}, "notes": ["The gradients are for atoms at rest. Vzz is the tensor's principal value of largest size. A coupling is the size of eQVzz/h, for the isotope's tabulated quadrupole moment Q (Stone, IAEA, INDC(NDS)-0833, 2021). A site's number counts its element's sites in the structure's order.", "The gradient at Pd is what is left of large parts that cancel. In our repeats of gradients over 0.3 × 10²¹ V/m² that passed our other checks, our DFT code's and VASP's sizes differed by over a quarter at 3 of 36 sites of Pd and 12 of 55 of Pt."], "caution": "Some of these results are doubtful; see the notes after them.", "structure": {"cell": {"a": 3.152, "c": 9.787}, "sites": [["Mg", "1a", 0, 0, 0], ["Mg", "2g", 0, 0, 0.3229], ["Pd", "2h", 0.5, 0.5, 0.1638], ["Zn", "1d", 0.5, 0.5, 0.5]], "relaxed_in": "r²SCAN", "starting_structure": "a calculated one from the Alexandria database"}, "values": {"sites": {"Mg1": {"Vzz_1e21_V_per_m2": -0.22, "asymmetry": 0.0, "isotope": "25Mg", "quadrupole_coupling_size_MHz": 1.04, "highest_NQR_line_MHz": 0.311}, "Mg2": {"Vzz_1e21_V_per_m2": 0.03}, "Pd": {"Vzz_1e21_V_per_m2": 1.04, "asymmetry": 0.0, "isotope": "105Pd", "quadrupole_coupling_size_MHz": 16.7, "highest_NQR_line_MHz": 5.0}, "Zn": {"Vzz_1e21_V_per_m2": 0.29, "asymmetry": 0.0, "Vzz_axis": "along c", "isotope": "67Zn", "quadrupole_coupling_size_MHz": 0.841, "highest_NQR_line_MHz": 0.252}}}, "ground_state": {"method": "r²SCAN", "program": "our DFT code", "energy_above_hull_meV_per_atom": 30, "magnetic_order": "none"}, "notes_on_the_results": {"notes": ["At Zn, a coarser mesh of k-points changes the gradient by 21%.", "At Mg1, Mg2 and Pd, a coarser mesh of k-points may change the gradient by up to a quarter, or by 0.04 × 10²¹ V/m² where it is small.", "At Mg2 the asymmetry comes out as 0.00, and 25Mg's coupling and highest NQR line as 0.13 and 0.039 MHz. Only Vzz is given as a value, and it shows only that the gradient is near zero, since in a metal so small a one may be mostly the k-mesh's noise."]}, "run_times": {"this_property": ["Our DFT code, r²SCAN single point with electric field gradients (6 atoms, 3,888 k-points): 12 s on 16 vCPUs (AMD EPYC).", "Our DFT code, r²SCAN single point with electric field gradients (6 atoms, 1,960 k-points): 18 s on 4 vCPUs (AMD EPYC).", "Together these used 4.4 vCPU-minutes."]}}